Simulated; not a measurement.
{"formula": "TbNi(SO4)(OH)3", "space_group": "P2_12_12_1", "property": "effective masses", "method": {"name": "r²SCAN+U without spin–orbit coupling or phonons, as the bare bands' conductivity masses, averaged over each edge's carriers at 300 K", "program": "Our DFT code and BoltzTraP2 26.3.1"}, "notes": ["A carrier's mass is the harmonic mean over directions.", "The distance to the next band is the least at one k-point, among the states within 0.1 eV of the edge.", "A density-of-states mass is that of one band with both spins which would hold as many carriers.", "Real 4f levels, which are left out, can lie within the gap, and then take the place of a band edge.", "The moments are held in their order, which a real crystal may have lost at 300 K. Another order, even of nearly the same energy, can halve or double a heavy mass.", "Values are capped at 50 mₑ. A heavier mass is only rough, and the interpolation's noise can make it far too light.", "These masses can depend strongly on the U, and with the same U two codes differed by a quarter in one of our tests. Real carriers in such a crystal may hop as small polarons, which are left out.", "Coordinates of k are in the reciprocal axes of the conventional cell.", "The remaining notes are on the crystal's structure and ground state.", "A real form can lie above another if it is made at high pressure or temperature. DFT can also misrank two forms, as r²SCAN puts rutile above anatase, and hcp Co above bcc.", "Tb is calculated as trivalent, with its 4f electrons held in the core, so their moment and levels are left out. Its PAW file is pslibrary's, regenerated with an added f projector that was set by agreement with VASP.", "Tb's filled 4f level can really lie above the anions' bands, and narrow the gap greatly.", "In our tests on oxides of divalent Mn or Ni, the gap in r²SCAN with a U was mostly too narrow, by up to 1.8 eV.", "r²SCAN+U can choose the wrong magnetic order, or give one to a crystal that really has none."], "caution": "Some of these results are doubtful; see the notes after them.", "structure": {"cell": {"a": 6.19, "b": 6.52, "c": 13.316}, "sites": [["Tb", "4a", 0.2249, 0.1868, 0.4231], ["Ni", "4a", 0.0352, 0.2573, 0.9951], ["H", "4a", 0.0507, 0.0393, 0.6192], ["H", "4a", 0.0869, 0.9612, 0.1013], ["H", "4a", 0.1989, 0.7511, 0.3481], ["S", "4a", 0.2201, 0.525, 0.6823], ["O", "4a", -0.002, 0.9389, 0.8059], ["O", "4a", 0.0068, 0.562, 0.9474], ["O", "4a", 0.0244, 0.9541, 0.035], ["O", "4a", 0.1327, 0.6353, 0.1449], ["O", "4a", 0.1984, 0.3971, 0.2785], ["O", "4a", 0.2067, 0.8271, 0.4099], ["O", "4a", 0.2166, 0.6986, 0.6077]], "relaxed_in": "r²SCAN+U (U = 2.4 eV on Ni)", "starting_structure": "a measured one from the Crystallography Open Database"}, "values": {"electron_mass_mₑ": "over 50", "electron_masses_by_direction_mₑ": {"along a": 37, "along b": 46, "along c": "over 50"}, "electron_density_of_states_mass_mₑ": 21, "effective_density_of_conduction_states_at_300_K_per_cm3": 2.5e+21, "conduction_bottom_at": "near k = (0, 0.43, 0)", "distance_to_the_next_conduction_band_of_its_spin_eV": 0.0, "distance_to_the_conduction_bottom_of_the_other_spin_eV": 0.6, "hole_mass_mₑ": 6.2, "hole_masses_by_direction_mₑ": {"along a": 2.6, "along b": 10, "along c": "over 50"}, "hole_density_of_states_mass_mₑ": 5.7, "effective_density_of_valence_states_at_300_K_per_cm3": 3.4e+20, "valence_top_at": "zone-boundary point k = (0, 0.5, 0.5)", "distance_to_the_next_valence_band_of_its_spin_eV": 0.0, "distance_to_the_valence_top_of_the_other_spin_eV": 0.75}, "ground_state": {"method": "r²SCAN+U", "program": "our DFT code", "energy_above_hull_meV_per_atom": 8, "magnetic_order_without_4f_moments": "ferromagnetic", "kind_of_order_is_decided_in_this_method": false}, "notes_on_the_results": {"notes": ["Electrons, whose edge lies at a point near k = (0, 0.43, 0): 37.0 mₑ along a, 45.7 along b and 210 along c, with a harmonic mean of 56. Their density-of-states mass, that of one band with both spins which would hold as many carriers as all their valleys do, is 21.4 mₑ. At the edge's own wavevector, the next band of its spin lies 0.01 eV higher. Among the states within 0.1 eV of the edge, that vertical distance falls to zero. The other spin's edge lies about 0.60 eV higher.", "Holes, whose edge lies at the zone-boundary point k = (0, 0.5, 0.5): 2.60 mₑ along a, 10.1 along b and 1300 along c, with a harmonic mean of 6.18. Their density-of-states mass, that of one band with both spins which would hold as many carriers as all their valleys do, is 5.67 mₑ. Two bands of one spin meet at the edge, to within 5 meV. The other spin's edge lies about 0.75 eV lower.", "HSE06 puts the conduction bottom near k = (0.35, 0, 0), so the electrons' masses may differ from these.", "The remaining notes are on the crystal's structure and ground state.", "The crystal lies 8 meV per atom above another structure of this formula, a measured one (COD 1508439) in space group Pnma.", "The magnetic order is undecided, since the lowest states are too close to rank with confidence."], "on_the_method": {"known_error": "We have no test on magnets or on bands as narrow as its electrons' and holes', whose masses depend strongly on the functional and the U, and whose real carriers often hop as small polarons."}}, "run_times": {"this_property": ["Our DFT code, r²SCAN+U single point with band energies, 7 runs (52 atoms, 72 k-points, spin-polarised): from 60 s (bands at 2 k-points) to 6.7 min (bands at 160 k-points) on 16 vCPUs, summing to 31 min.", "BoltzTraP2, band interpolation and Boltzmann transport (52 atoms, 12 bands, 152 irreducible k-points): 4 s on 4 vCPUs (AMD EPYC).", "Together these used 8.2 vCPU-hours."]}}